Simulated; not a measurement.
{"formula": "Ni6PdPt", "space_group": "P4/mmm", "property": "magnetic ground state among collinear orders", "method": {"name": "r²SCAN", "program": "dft", "known_error": "On metals of V to Ni other than oxides and halides in our tests, it told rightly whether a magnet has a net moment or is an antiferromagnet in 82 of 96, made strong magnets' net moments 14% too large on average, and gave moments to 13 of 22 that have no magnetic order. Its competing phases and elements may have used any of our builds. Put on one zero, their energies agreed within 0.13 meV per atom in nine of ten, but about one magnetic run in fifty ended in another state."}, "notes": ["The moments are spins alone, and a site's is that within a sphere whose radius is about 0.4 of its atom's shortest bond.", "A label such as Ni1 counts that element's sites, in the structure's order.", "The values with spin–orbit coupling rest on a further run, with no atom moved and the spins started along c. All the others leave it out.", "Moments that are too large can reverse the polarisation's sign, as they do in iron.", "In our tests r²SCAN made most magnetic metals' net moments too large, a few by over half. A weak moment can be several times too large, and even a large one may not be real."], "caution": "Some of these results are doubtful; see the notes after them.", "structure": {"cell": {"a": 3.615, "c": 7.228}, "sites": [["Ni", "1a", 0, 0, 0], ["Ni", "1b", 0, 0, 0.5], ["Ni", "4i", 0, 0.5, 0.2501], ["Pd", "1c", 0.5, 0.5, 0], ["Pt", "1d", 0.5, 0.5, 0.5]], "relaxed_in": "r²SCAN", "starting_structure": "a calculated one from the Alexandria database"}, "values": {"magnetic_order": "ferromagnetic", "kind_of_order_is_decided_in_this_method": true, "net_moment_μB_per_formula_unit": 5.45, "magnetisation_T": 0.67, "site_moments_μB": {"Ni1": 0.91, "Ni2": 0.85, "Ni3": 0.87, "Pd": 0.28, "Pt": 0.38}, "spin_polarisation_at_fermi_level_percent": -77, "with_spin_orbit": {"sizes_of_spin_moments_μB": {"Ni": 0.91, "Pd": 0.3, "Pt": 0.39}, "net_spin_moment_μB_per_formula_unit": 5.66}, "without_it_on_the_same_k_points": {"sizes_of_spin_moments_μB": {"Ni": 0.91, "Pd": 0.3, "Pt": 0.39}, "net_spin_moment_μB_per_formula_unit": 5.69}, "list_of_orders": [{"order": "parallel spins", "energy_meV_per_magnetic_atom": 0}, {"order": "no moments", "energy_meV_per_magnetic_atom": 142}]}, "ground_state": {"method": "r²SCAN", "program": "dft", "energy_above_hull_meV_per_atom": 21}, "notes_on_the_results": {"notes": ["By their coarse meshes of k-points, the list's energies can be several meV off.", "The polarisation is averaged over about 0.1 eV, and is negative since it favours the minority spin.", "This is the lowest state found from 12 collinear starts. The list's distances and energies, per Ni, are from rougher runs with fewer k-points, on the structure relaxed from parallel spins. With the two compared states relaxed and with the full k-points, the best other state lies 134 meV per Ni higher."]}}